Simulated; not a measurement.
{"formula": "Sr2NiH6", "space_group": "Cmce", "property": "spin–orbit splittings at the band edges", "method": {"name": "r²SCAN with spin–orbit coupling", "program": "dft", "known_error": "In our tests on 11 semiconductors with no atom heavier than tellurium, r²SCAN's split-off energies were typically 5% under the measured ones (in Carrier and Wei, arXiv:cond-mat/0403409), while its gaps are usually too narrow, and its spin splittings have had only one test against measurement (Sakano et al., arXiv:1205.3005)."}, "notes": ["The bands, and so the gap, were made self-consistent with spin–orbit coupling, with no atom moved.", "The crystal has an inversion, which with time reversal keeps every level twofold, so no band's spins are split.", "Coordinates of k are in the reciprocal axes of the conventional cell."], "values": {"r²SCAN_gap_without_the_coupling_eV": 1.0, "r²SCAN_gap_with_the_coupling_eV": 1.0, "valence_top_at": "near k = (0.02, 0.02, 0.42)", "conduction_bottom_at": "near k = (1, 0, 0.46)", "valence_spin_splitting_meV": 0, "valence_spin_splitting_coefficient_α_eV_Å": 0, "conduction_spin_splitting_meV": 0, "conduction_spin_splitting_coefficient_α_eV_Å": 0}, "structure": {"cell": {"a": 13.841, "b": 5.401, "c": 5.401}, "sites": [["Sr", "8d", 0.3568, 0, 0], ["Ni", "4a", 0, 0, 0], ["H", "8d", 0.1102, 0, 0], ["H", "8e", 0.25, 0.2507, 0.25], ["H", "8f", 0, 0.2065, 0.2068]], "relaxed_in": "r²SCAN", "starting_structure": "a guess, made by putting other elements into another crystal's structure, and relaxing or resizing it with learned potentials"}, "ground_state": {"method": "r²SCAN", "program": "dft", "energy_above_hull_meV_per_atom": 0, "magnetic_order": "none"}, "notes_on_the_results": {"notes": ["Without the coupling, neither edge is a threefold level that lies clear of the other bands, so no split-off energy is given.", "The remaining notes are on the crystal's structure and ground state.", "At its size, the gap in r²SCAN is typically 20 to 40% too narrow, by our tests, and can be under half the real one."]}, "run_times": {"this_property": ["r²SCAN+SOC single point with band energies (18 atoms, 75 k-points, with a search for the band edges over many further k-points): 8 s on 16 vCPUs (AMD EPYC)."]}}